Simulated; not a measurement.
{"formula": "Sr2HfNbO6", "space_group": "C2/m", "property": "electric field gradients and quadrupole couplings", "method": {"name": "r²SCAN", "program": "dft", "known_error": "In our tests on 74 crystals, none a known magnet or with a U, 83 quadrupole couplings lay typically 10% from the measured ones, but small ones can be far off, and in four salts with nearly degenerate d orbitals Fe's Mössbauer splittings were mostly 1.6 to 3 times too large."}, "notes": ["The gradients are for atoms at rest. Vzz is the tensor's principal value of largest size. A coupling is the size of eQVzz/h, for the isotope's tabulated quadrupole moment Q (Stone, IAEA, INDC(NDS)-0833, 2021). A site's number counts its element's sites in the structure's order.", "Spin–orbit coupling is left out, which can move the gradients at and beside Hf. In our tests it moved some heavy elements' by next to nothing, and Bi's in Bi₂Se₃ by over half.", "The gradients are those of the magnetic state, whose order, uneven filling of the orbitals or slight distortion can give a site a gradient or an asymmetry that the structure's symmetry forbids. Where it makes a site's atoms differ, the largest is given. An NQR line leaves out the hyperfine field of that order, which would split it.", "The remaining notes are on the crystal's structure and ground state.", "Without a U, r²SCAN can turn an insulating oxide or halide with moments into a metal.", "r²SCAN can give a metal moments that are too large, or that the real one lacks, and can choose the wrong order."], "caution": "Some of these results are doubtful; see the notes after them.", "values": {"sites": {"Sr": {"Vzz_1e21_V_per_m2": -3.04, "asymmetry": 0.45, "isotope": "87Sr", "quadrupole_coupling_size_MHz": 22.4, "highest_NQR_line_MHz": 3.67}, "Hf": {"Vzz_1e21_V_per_m2": -2.95, "asymmetry": 0.4, "isotope": "177Hf", "quadrupole_coupling_size_MHz": 240, "highest_NQR_line_MHz": 50.7}, "Nb": {"Vzz_1e21_V_per_m2": 0.86, "asymmetry": 0.09, "Vzz_axis": "at 16° to its shortest bond (to O)", "isotope": "93Nb", "quadrupole_coupling_size_MHz": 6.65, "highest_NQR_line_MHz": 1.11}, "O1": {"Vzz_1e21_V_per_m2": 0.71, "asymmetry": 0.61, "isotope": "17O", "quadrupole_coupling_size_MHz": 0.437, "highest_NQR_line_MHz": 0.123}, "O2": {"Vzz_1e21_V_per_m2": -0.37, "asymmetry": 0.59, "isotope": "17O", "quadrupole_coupling_size_MHz": 0.228, "highest_NQR_line_MHz": 0.065}}}, "structure": {"cell": {"a": 9.924, "b": 5.744, "c": 5.778, "beta": 125.5}, "sites": [["Sr", "4i", 0.2493, 0, 0.7434], ["Hf", "2a", 0, 0, 0], ["Nb", "2d", 0, 0.5, 0.5], ["O", "4i", 0.2532, 0, 0.1901], ["O", "8j", 0.0338, 0.2523, 0.2864]], "relaxed_in": "r²SCAN", "starting_structure": "a calculated one from the Alexandria database"}, "ground_state": {"method": "r²SCAN", "program": "dft", "energy_above_hull_meV_per_atom": 43, "magnetic_order": "antiferromagnetic", "kind_of_order_is_decided_in_this_method": false}, "notes_on_the_results": {"notes": ["At Nb, a coarser mesh of k-points changes the gradient by 7%.", "By Löwdin's projections, Nb's d orbitals hold 3.26 electrons, and dxy + dx²−y² − (dxz + dyz)/2 − dz² is +0.08, with z along the axis of Vzz. These counts move charge from anions to cations, so they compare only between sites with like neighbours, and to about 0.03 electron. A positive imbalance makes Vzz more positive, but uneven p orbitals, which aren't counted, often outweigh it.", "At Sr, Hf, O1 and O2, a coarser mesh of k-points may change the gradient by up to a quarter, or by 0.04 × 10²¹ V/m² where it is small.", "The remaining notes are on the crystal's structure and ground state.", "The magnetic order is undecided, since the runs disagree on how the lowest states rank."]}, "run_times": {"this_property": ["r²SCAN single point with electric field gradients, 2 runs (20 atoms, spin-polarised): 68 s (375 k-points) and 96 s (726 k-points) on 16 vCPUs (AMD EPYC).", "r²SCAN single point (20 atoms, 384 k-points, spin-polarised): 2.2 min on 16 vCPUs (AMD EPYC).", "Together these used 80 vCPU-minutes."]}}